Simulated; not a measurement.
{"series": "Wet etching by HF, with 3 further water molecules: M(OH)F(H₂O)–NHM(OH)₂(H₂O)", "what_changes": "the element M", "about": "These values are gathered from the members' own records, and the series may have further members that aren't given here. A pair of members is compared in the methods that have both. The methods disagree on it if two put it in opposite orders, each by more than any stated margin, and it's otherwise too close to tell if one is within that margin. Signs are counted likewise. A percentage is null where the mean size is within the margin. Agreement between methods doesn't show that they're right.", "quantities": [{"quantity": "the free-energy barrier at 25 °C, in kJ/mol, as the largest rise from the separate reactants, their complex or an intermediate", "methods_and_checks": ["Each cluster is a free molecule, whose name gives the bond that breaks after a dash, or as atoms 1 and 2 of its SMILES, and one step's rate isn't a film's etch rate. The functionals' values are def2-TZVPD single points by PySCF 2.15.1, in SMD water unless another continuum is named, on B3LYP-D4's structures, which a learned potential proposed, and with B3LYP-D4's vibrations. Any CCSD(T) is Psi4 1.11's DLPNO, with MP2's correction to the basis limit and ωB97M-V's solvation. The separate reactants are the cluster alone, and the etchant with its waters, each at 1 mol/L but for water, which is pure. Every method's barrier is along the path whose top is the lowest found by ωB97M-V, though it may start from a minimum beside that path, and every method's highest free energy is on that same path, which needn't be the lowest by the other methods. These calculations missed their check against measurements. ωB97M-V's barriers are 13 kJ/mol (17%) off on average for molecules in water, and order 49 of 53 clearly different pairs rightly, but its differences are about as far off as the measured ones are large. Against films' etch rates it's 27 kJ/mol (30%) off for Si, Ge and their compounds, and 44 (54%) too low for metals' oxides. It orders only 24 of 35 clear pairs of films rightly, and wrongly makes nitride faster than silica in dilute HF, and Ge slower than Si in H₂O₂.", "A metal starts with at most four neighbours here, fewer than it has in many solids, and so may react far more easily than its film. Its levels include its uptake of water, which is taken to be fast, so they aren't like for like with a nonmetal's. It can take up only the case's own few waters, which it shares with any second metal, so it may still have too few."], "members": [{"member": "Al(OH)F(H₂O)–NHAl(OH)₂(H₂O)", "note": "Binding first. The cluster's form has NH₂(Al)(Al) and OH(Al) in place of the named form's NH(Al)(Al) and OH₂(Al), since none was found that is clearly lower by ωB97M-V.", "ωB97M-V": 57.5, "PBE0-D3(BJ)": 54.5, "r²SCAN-D4": 50.2, "LC-ωPBE-D3(BJ)": 61.1, "ωB97M-V in C-PCM": 59.9}, {"member": "Ga(OH)F(H₂O)–NHGa(OH)₂(H₂O)", "note": "Binding first. The cluster's form has NH₂(Ga)(Ga) and OH(Ga) in place of the named form's NH(Ga)(Ga) and OH₂(Ga), since none was found that is clearly lower by ωB97M-V.", "ωB97M-V": 62.7, "PBE0-D3(BJ)": 61.7, "r²SCAN-D4": 66.1, "LC-ωPBE-D3(BJ)": 65.9, "ωB97M-V in C-PCM": 64.0}, {"member": "In(OH)F(H₂O)–NHIn(OH)₂(H₂O)", "note": "Binding first. The cluster's form has NH₂(In)(In) and OH(In) in place of the named form's NH(In)(In) and OH₂(In), since none was found that is clearly lower by ωB97M-V.", "ωB97M-V": 68.4, "PBE0-D3(BJ)": 62.1, "r²SCAN-D4": 62.5, "LC-ωPBE-D3(BJ)": 68.9, "ωB97M-V in C-PCM": 71.7}, {"member": "Sc(OH)F(H₂O)–NHSc(OH)₂(H₂O)", "note": "Binding first. The cluster's form has NH₂(Sc)(Sc) and OH(Sc) in place of the named form's NH(Sc)(Sc) and OH₂(Sc), since none was found that is clearly lower by ωB97M-V.", "ωB97M-V": 41.9, "PBE0-D3(BJ)": 44.3, "r²SCAN-D4": 39.1, "LC-ωPBE-D3(BJ)": 42.7, "ωB97M-V in C-PCM": 37.7}], "agreement": {"margin": 4.0, "all methods": {"on_each_member's_sign": {"agree": 4, "disagree": 0}, "on_each_pair's_order": {"agree": 5, "disagree": 0, "too_close_to_tell": 1}}, "PBE0-D3(BJ) against ωB97M-V": {"on_each_member's_sign": {"agree": 4, "disagree": 0}, "on_each_pair's_order": {"agree": 5, "disagree": 0, "too_close_to_tell": 1}, "mean_difference": -1.98, "mean_absolute_difference_as_percent_of_the_mean_size": 5.5, "mean_absolute_difference_in_changes_between_members_as_percent_of_their_mean_size": 33.2}, "r²SCAN-D4 against ωB97M-V": {"on_each_member's_sign": {"agree": 4, "disagree": 0}, "on_each_pair's_order": {"agree": 5, "disagree": 0, "too_close_to_tell": 1}, "mean_difference": -3.15, "mean_absolute_difference_as_percent_of_the_mean_size": 8.4, "mean_absolute_difference_in_changes_between_members_as_percent_of_their_mean_size": 41.6}, "LC-ωPBE-D3(BJ) against ωB97M-V": {"on_each_member's_sign": {"agree": 4, "disagree": 0}, "on_each_pair's_order": {"agree": 5, "disagree": 0, "too_close_to_tell": 1}, "mean_difference": 2.03, "mean_absolute_difference_as_percent_of_the_mean_size": 3.5, "mean_absolute_difference_in_changes_between_members_as_percent_of_their_mean_size": 13.8}, "ωB97M-V in C-PCM against ωB97M-V": {"on_each_member's_sign": {"agree": 4, "disagree": 0}, "on_each_pair's_order": {"agree": 6, "disagree": 0}, "mean_difference": 0.7, "mean_absolute_difference_as_percent_of_the_mean_size": 4.9, "mean_absolute_difference_in_changes_between_members_as_percent_of_their_mean_size": 27.9}}}, {"quantity": "the path's highest free energy above the separate reactants at 25 °C, in kJ/mol", "methods_and_checks": ["Each cluster is a free molecule, whose name gives the bond that breaks after a dash, or as atoms 1 and 2 of its SMILES, and one step's rate isn't a film's etch rate. The functionals' values are def2-TZVPD single points by PySCF 2.15.1, in SMD water unless another continuum is named, on B3LYP-D4's structures, which a learned potential proposed, and with B3LYP-D4's vibrations. Any CCSD(T) is Psi4 1.11's DLPNO, with MP2's correction to the basis limit and ωB97M-V's solvation. The separate reactants are the cluster alone, and the etchant with its waters, each at 1 mol/L but for water, which is pure. Every method's barrier is along the path whose top is the lowest found by ωB97M-V, though it may start from a minimum beside that path, and every method's highest free energy is on that same path, which needn't be the lowest by the other methods. These calculations missed their check against measurements. ωB97M-V's barriers are 13 kJ/mol (17%) off on average for molecules in water, and order 49 of 53 clearly different pairs rightly, but its differences are about as far off as the measured ones are large. Against films' etch rates it's 27 kJ/mol (30%) off for Si, Ge and their compounds, and 44 (54%) too low for metals' oxides. It orders only 24 of 35 clear pairs of films rightly, and wrongly makes nitride faster than silica in dilute HF, and Ge slower than Si in H₂O₂.", "A metal starts with at most four neighbours here, fewer than it has in many solids, and so may react far more easily than its film. Its levels include its uptake of water, which is taken to be fast, so they aren't like for like with a nonmetal's. It can take up only the case's own few waters, which it shares with any second metal, so it may still have too few."], "members": [{"member": "Al(OH)F(H₂O)–NHAl(OH)₂(H₂O)", "ωB97M-V": 4.6, "PBE0-D3(BJ)": 15.6, "r²SCAN-D4": -0.5, "LC-ωPBE-D3(BJ)": 7.9, "ωB97M-V in C-PCM": 0.5}, {"member": "Ga(OH)F(H₂O)–NHGa(OH)₂(H₂O)", "ωB97M-V": 31.9, "PBE0-D3(BJ)": 44.5, "r²SCAN-D4": 29.7, "LC-ωPBE-D3(BJ)": 47.7, "ωB97M-V in C-PCM": 24.1}, {"member": "In(OH)F(H₂O)–NHIn(OH)₂(H₂O)", "ωB97M-V": -6.5, "PBE0-D3(BJ)": 5.2, "r²SCAN-D4": -21.2, "LC-ωPBE-D3(BJ)": 4.1, "ωB97M-V in C-PCM": -28.4}, {"member": "Sc(OH)F(H₂O)–NHSc(OH)₂(H₂O)", "ωB97M-V": -80.3, "PBE0-D3(BJ)": -53.6, "r²SCAN-D4": -74.7, "LC-ωPBE-D3(BJ)": -68.9, "ωB97M-V in C-PCM": -96.1}], "agreement": {"margin": 4.0, "all methods": {"on_each_member's_sign": {"agree": 2, "disagree": 1, "too_close_to_tell": 1}, "on_each_pair's_order": {"agree": 5, "disagree": 0, "too_close_to_tell": 1}}, "PBE0-D3(BJ) against ωB97M-V": {"on_each_member's_sign": {"agree": 3, "disagree": 1}, "on_each_pair's_order": {"agree": 6, "disagree": 0}, "mean_difference": 15.5, "mean_absolute_difference_as_percent_of_the_mean_size": 50.3, "mean_absolute_difference_in_changes_between_members_as_percent_of_their_mean_size": 13.8}, "r²SCAN-D4 against ωB97M-V": {"on_each_member's_sign": {"agree": 3, "disagree": 0, "too_close_to_tell": 1}, "on_each_pair's_order": {"agree": 6, "disagree": 0}, "mean_difference": -4.1, "mean_absolute_difference_as_percent_of_the_mean_size": 22.4, "mean_absolute_difference_in_changes_between_members_as_percent_of_their_mean_size": 18.3}, "LC-ωPBE-D3(BJ) against ωB97M-V": {"on_each_member's_sign": {"agree": 3, "disagree": 1}, "on_each_pair's_order": {"agree": 5, "disagree": 0, "too_close_to_tell": 1}, "mean_difference": 10.3, "mean_absolute_difference_as_percent_of_the_mean_size": 33.3, "mean_absolute_difference_in_changes_between_members_as_percent_of_their_mean_size": 11.0}, "ωB97M-V in C-PCM against ωB97M-V": {"on_each_member's_sign": {"agree": 3, "disagree": 0, "too_close_to_tell": 1}, "on_each_pair's_order": {"agree": 6, "disagree": 0}, "mean_difference": -12.4, "mean_absolute_difference_as_percent_of_the_mean_size": 40.2, "mean_absolute_difference_in_changes_between_members_as_percent_of_their_mean_size": 17.7}}}, {"quantity": "the free energy of the whole reaction with the neutral reagent, between separate molecules with no explicit water at 25 °C, in kJ/mol", "methods_and_checks": ["Each cluster is a free molecule, whose name gives the bond that breaks after a dash, or as atoms 1 and 2 of its SMILES, and one step's rate isn't a film's etch rate. The functionals' values are def2-TZVPD single points by PySCF 2.15.1, in SMD water unless another continuum is named, on B3LYP-D4's structures, which a learned potential proposed, and with B3LYP-D4's vibrations. Any CCSD(T) is Psi4 1.11's DLPNO, with MP2's correction to the basis limit and ωB97M-V's solvation. The separate reactants are the cluster alone, and the etchant with its waters, each at 1 mol/L but for water, which is pure.", "Against eight measured equilibria, ωB97M-V's net reactions are 28 kJ/mol (109%) too favourable for the four in which HF replaces a borate's OH, and 6 (47%) off on average for the rest.", "Against the NBS tables (Wagman et al., J. Phys. Chem. Ref. Data 11, Suppl. 2, 1982), ωB97M-V in SMD hydrates a lone HF 14 kJ/mol (43%) too weakly, and a water 4 kJ/mol (16%) too strongly, which by itself makes the side with HF too high."], "members": [{"member": "Al(OH)F(H₂O)–NHAl(OH)₂(H₂O)", "note": "The form of [OH][Al]([OH])(<-[OH2])[NH][Al]([OH])(<-[OH2])[F] that is used has NH₂(Al)(Al) and OH(Al) in place of the named form's NH(Al)(Al) and OH₂(Al), since none was found that is clearly lower by ωB97M-V. The form of [NH2][Al]([OH])([OH])<-[OH2] that is used has NH₃(Al) and OH(Al) in place of the named form's NH₂(Al) and OH₂(Al), since none was found that is clearly lower by ωB97M-V.", "ωB97M-V": -88.9, "PBE0-D3(BJ)": -80.3, "r²SCAN-D4": -86.9, "LC-ωPBE-D3(BJ)": -84.1, "CCSD(T)": -93.5, "ωB97M-V in C-PCM": -79.8}, {"member": "Ga(OH)F(H₂O)–NHGa(OH)₂(H₂O)", "note": "The form of [OH][Ga]([OH])(<-[OH2])[NH][Ga]([OH])(<-[OH2])[F] that is used has NH₂(Ga)(Ga) and OH(Ga) in place of the named form's NH(Ga)(Ga) and OH₂(Ga), since none was found that is clearly lower by ωB97M-V. The form of [NH2][Ga]([OH])([OH])<-[OH2] that is used has NH₃(Ga) and OH(Ga) in place of the named form's NH₂(Ga) and OH₂(Ga), since none was found that is clearly lower by ωB97M-V.", "ωB97M-V": -39.4, "PBE0-D3(BJ)": -31.8, "r²SCAN-D4": -38.1, "LC-ωPBE-D3(BJ)": -36.3, "CCSD(T)": -38.4, "ωB97M-V in C-PCM": -31.4}, {"member": "In(OH)F(H₂O)–NHIn(OH)₂(H₂O)", "note": "The form of [OH][In]([OH])(<-[OH2])[NH][In]([OH])(<-[OH2])[F] that is used has NH₂(In)(In) and OH(In) in place of the named form's NH(In)(In) and OH₂(In), since none was found that is clearly lower by ωB97M-V. The form of [NH2][In]([OH])([OH])<-[OH2] that is used has NH₃(In) and OH(In) in place of the named form's NH₂(In) and OH₂(In), since none was found that is clearly lower by ωB97M-V.", "ωB97M-V": -30.0, "PBE0-D3(BJ)": -21.8, "r²SCAN-D4": -29.7, "LC-ωPBE-D3(BJ)": -29.0, "CCSD(T)": -27.4, "ωB97M-V in C-PCM": -23.3}, {"member": "Sc(OH)F(H₂O)–NHSc(OH)₂(H₂O)", "note": "The form of [OH][Sc]([OH])(<-[OH2])[NH][Sc]([OH])(<-[OH2])[F] that is used has NH₂(Sc)(Sc) and OH(Sc) in place of the named form's NH(Sc)(Sc) and OH₂(Sc), since none was found that is clearly lower by ωB97M-V. The form of [NH2][Sc]([OH])([OH])<-[OH2] that is used has NH₃(Sc) and OH(Sc) in place of the named form's NH₂(Sc) and OH₂(Sc), since none was found that is clearly lower by ωB97M-V.", "ωB97M-V": -117.8, "PBE0-D3(BJ)": -109.8, "r²SCAN-D4": -116.9, "LC-ωPBE-D3(BJ)": -118.2, "CCSD(T)": -114.5, "ωB97M-V in C-PCM": -110.2}], "agreement": {"margin": 4.0, "all methods": {"on_each_member's_sign": {"agree": 4, "disagree": 0}, "on_each_pair's_order": {"agree": 6, "disagree": 0}}, "PBE0-D3(BJ) against ωB97M-V": {"on_each_member's_sign": {"agree": 4, "disagree": 0}, "on_each_pair's_order": {"agree": 6, "disagree": 0}, "mean_difference": 8.1, "mean_absolute_difference_as_percent_of_the_mean_size": 11.7, "mean_absolute_difference_in_changes_between_members_as_percent_of_their_mean_size": 1.0}, "r²SCAN-D4 against ωB97M-V": {"on_each_member's_sign": {"agree": 4, "disagree": 0}, "on_each_pair's_order": {"agree": 6, "disagree": 0}, "mean_difference": 1.12, "mean_absolute_difference_as_percent_of_the_mean_size": 1.6, "mean_absolute_difference_in_changes_between_members_as_percent_of_their_mean_size": 1.8}, "LC-ωPBE-D3(BJ) against ωB97M-V": {"on_each_member's_sign": {"agree": 4, "disagree": 0}, "on_each_pair's_order": {"agree": 6, "disagree": 0}, "mean_difference": 2.13, "mean_absolute_difference_as_percent_of_the_mean_size": 3.4, "mean_absolute_difference_in_changes_between_members_as_percent_of_their_mean_size": 5.7}, "CCSD(T) against ωB97M-V": {"on_each_member's_sign": {"agree": 4, "disagree": 0}, "on_each_pair's_order": {"agree": 6, "disagree": 0}, "mean_difference": 0.575, "mean_absolute_difference_as_percent_of_the_mean_size": 4.2, "mean_absolute_difference_in_changes_between_members_as_percent_of_their_mean_size": 8.1}, "ωB97M-V in C-PCM against ωB97M-V": {"on_each_member's_sign": {"agree": 4, "disagree": 0}, "on_each_pair's_order": {"agree": 6, "disagree": 0}, "mean_difference": 7.85, "mean_absolute_difference_as_percent_of_the_mean_size": 11.4, "mean_absolute_difference_in_changes_between_members_as_percent_of_their_mean_size": 2.4}}}]}